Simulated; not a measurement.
{"formula": "Ni7Ge2Si", "space_group": "I4/mmm", "property": "Bader charges", "method": {"name": "r²SCAN, with Bader's analysis of the density", "program": "our DFT code", "known_error": "In our tests on over 100 crystals, our DFT code's and VASP's mean charges of an element differed by 0.01 e in the median, and by about 0.3 e at most, in perchlorates, where our DFT code's match a calculation with all the electrons."}, "notes": ["Sites are numbered by element in the order of the structure's list, and are given only where an element's atoms differ by 0.05 e or more.", "A Bader charge is not an oxidation state: in a salt it's usually smaller, and in an alloy it also counts how the atoms share the space.", "Our own script averages the atoms' charges, and gives any maximum of the density on a bond between two like atoms of a non-metal or metalloid to those atoms.", "Electrons between the atoms, as in an electride, count as an atom's unless the density has a maximum there."], "structure": {"cell": {"a": 3.629, "c": 18.283}, "sites": [["Ni", "2a", 0, 0, 0], ["Ni", "4d", 0, 0.5, 0.25], ["Ni", "8g", 0, 0.5, 0.0874], ["Ge", "4e", 0, 0, 0.1691], ["Si", "2b", 0, 0, 0.5]], "relaxed_in": "r²SCAN", "starting_structure": "a calculated one from the Alexandria database"}, "values": {"mean_charges_e": {"Ni": -0.09, "Ge": 0.1, "Si": 0.43}, "charges_of_unlike_sites_e": {"Ni1": -0.05, "Ni2": -0.04, "Ni3": -0.12}, "mean_basin_volumes_Å3": {"Ni": 11.6, "Ge": 13.9, "Si": 11.1}}, "ground_state": {"method": "r²SCAN", "program": "our DFT code", "energy_above_hull_meV_per_atom": 90, "magnetic_order": "none"}, "run_times": {"this_property": ["Our DFT code, r²SCAN single point with Bader charges (10 atoms, 800 k-points): 60 s on 4 vCPUs (Intel Xeon)."]}}